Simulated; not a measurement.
{"formula": "MgV2O6", "space_group": "C2/m", "property": "band gap", "method": {"name": "HSE06, without phonons or spin–orbit coupling, but for the values that name the coupling", "program": "dft"}, "notes": ["HSE06's band edges were sought on its k-mesh, at points where the ground state's bands lie at or near their edges, and where its own levels pointed to a narrower gap. So a place that symmetry doesn't fix is usually taken from those bands, and is only rough.", "Coordinates of k are in the reciprocal axes of the conventional cell.", "The remaining notes are on the crystal's structure and ground state.", "A real form can lie above another if it is made at high pressure or temperature. DFT can also misrank two forms, as r²SCAN puts rutile above anatase, and hcp Co above bcc."], "caution": "The crystal's structure or ground state is in some doubt; see the notes after the results.", "structure": {"cell": {"a": 9.327, "b": 3.439, "c": 6.785, "beta": 111.56}, "sites": [["Mg", "2a", 0, 0, 0], ["V", "4i", 0.1953, 0, 0.6597], ["O", "4i", 0.0418, 0, 0.7268], ["O", "4i", 0.3084, 0, 0.4363], ["O", "4i", 0.3489, 0, 0.8853]], "relaxed_in": "r²SCAN", "starting_structure": "a calculated one from the Open Quantum Materials Database"}, "values": {"band_gap_eV": 4.16, "gap_type": "indirect, but nearly direct", "valence_top_at": "near k = (0.47, 0.36, 0.34)", "conduction_bottom_at": "near k = (0.57, 0.4, −0.59)", "least_direct_gap_eV": 4.17, "least_direct_gap_at": "near k = (0.51, 0.4, −0.58)", "band_gap_with_spin_orbit_eV": 4.16}, "ground_state": {"method": "r²SCAN", "program": "dft", "energy_above_hull_meV_per_atom": 13, "band_gap_eV": 3.0, "magnetic_order": "none"}, "notes_on_the_results": {"notes": ["At their nearest, the two edges' k-points lie 0.14 Å⁻¹ apart.", "Spin–orbit coupling doesn't change the gap in r²SCAN on this structure, and so is taken not to change HSE06's.", "The remaining notes are on the crystal's structure and ground state.", "The crystal's relaxation began in space group P-1 with 9 atoms in the primitive cell, and ended within 0.03 Å of the higher symmetry of space group C2/m.", "The crystal lies 13 meV per atom above another structure of this formula, one built by analogy with a form of NiV₂O₆, in space group C2/c."], "on_the_method": {"known_error": "In our tests on 35 oxides of early transition metals to which it gave over 4 eV, HSE06's gap was always wider than the measured one, mostly an edge of absorption, by 1.0 eV on average."}}, "run_times": {"this_property": ["HSE06 single point with band energies (9 atoms, 108 k-points, bands at 8 k-points): 17 s on 16 vCPUs (AMD EPYC).", "r²SCAN+SOC single point with band energies (9 atoms, 108 k-points, with a search for the band edges over many further k-points): 9 s on 16 vCPUs (AMD EPYC).", "Together these used 6.9 vCPU-minutes.", "Of these, the runs added for a study of the band edges with spin–orbit coupling (methods run: r²SCAN+SOC) used 2.4 vCPU-minutes.", "A calculation may also rest on runs that weren't added for it."]}}